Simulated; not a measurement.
{"formula": "AgTeO3", "space_group": "P2_1/c", "property": "elastic stiffness", "method": {"name": "r²SCAN, from the stresses under strains of about 1% with the atoms relaxed, at 0 K", "program": "dft", "known_error": "In our tests of r²SCAN on semiconductors and insulators without moments, the bulk modulus was typically 6% from the measured one (167 crystals), and the shear modulus 4%, mostly too high (57)."}, "notes": ["The constants are the independent ones, in Voigt's notation, with x along a and y in the plane of a and b.", "The first three moduli are a polycrystal's, as Hill's means of Reuss's and Voigt's bounds, and they give the sound speeds and the Debye temperature. The hydrostatic bulk modulus is a single crystal's, in the limit of zero pressure. The minimum conductivity is Cahill's estimate of what vibrations alone would carry in the same solid fully disordered, at high temperature, and isn't the crystal's.", "An elastically stable crystal can still have unstable vibrations.", "The values leave out spin–orbit coupling.", "The remaining notes are on the crystal's structure and ground state.", "r²SCAN puts Cu's and Ag's filled d levels too high, so such a compound's gap is typically 0.8 to 1.5 eV too narrow, and can close."], "caution": "Some of these results are doubtful; see the notes after them.", "structure": {"cell": {"a": 5.963, "b": 11.628, "c": 9.058, "beta": 118.91}, "sites": [["Ag", "4e", 0.0689, 0.1749, 0.2188], ["Ag", "4e", 0.1051, 0.6427, 0.0351], ["Te", "4e", 0.4092, 0.1242, 0.0071], ["Te", "4e", 0.4282, 0.5747, 0.8128], ["O", "4e", 0.0894, 0.1871, 0.9395], ["O", "4e", 0.2743, 0.042, 0.4841], ["O", "4e", 0.2745, 0.5367, 0.445], ["O", "4e", 0.3597, 0.1459, 0.7751], ["O", "4e", 0.3884, 0.7399, 0.915], ["O", "4e", 0.4785, 0.0891, 0.2362]], "relaxed_in": "r²SCAN", "starting_structure": "a calculated one from the Materials Project"}, "values": {"bulk_modulus_GPa": 70.5, "shear_modulus_GPa": 20.1, "young_modulus_GPa": 55.1, "poisson_ratio": 0.37, "elastically_stable": true, "elastic_constants_GPa": {"C11": 94.0, "C12": 71.1, "C13": 66.8, "C22": 122, "C23": 47.5, "C33": 75.6, "C44": 37.1, "C55": 30.1, "C66": 15.5, "C15": -6.1, "C25": 5.4, "C35": -6.7, "C46": -4.0}, "density_g_per_cm3": 6.85, "hydrostatic_bulk_modulus_GPa": 67.5, "bulk_modulus_bounds_GPa": [67.5, 73.6], "shear_modulus_bounds_GPa": [16.6, 23.6], "universal_anisotropy_index": 2.2, "bulk_over_shear_modulus": 3.51, "young_moduli_along_x_y_z_GPa": [25.4, 64.4, 27.9], "linear_compressibilities_along_x_y_z_per_TPa": [0.16, 3.81, 10.8], "longitudinal_sound_speed_km_per_s": 3.77, "transverse_sound_speed_km_per_s": 1.71, "mean_sound_speed_km_per_s": 1.93, "debye_temperature_K": 240, "minimum_lattice_thermal_conductivity_W_per_m_K": 0.7}, "ground_state": {"method": "r²SCAN", "program": "dft", "energy_above_hull_meV_per_atom": 0, "magnetic_order": "none"}, "notes_on_the_results": {"notes": ["The crystal is so anisotropic that its polycrystal's shear modulus, and what follows from that, is only a rough guide."]}, "run_times": {"this_property": ["r²SCAN relaxation in a fixed cell for the elastic constants, 9 runs (40 atoms, 40 k-points): from 60 s (4 steps) to 3.9 min (7 steps) on 16 vCPUs (Intel Xeon), summing to 20 min."]}}